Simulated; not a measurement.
{"formula": "V2AlC", "space_group": "P6_3/mmc", "property": "relaxed structure and ground state", "method": {"name": "RPBE", "program": "dft", "in_general": "The crystal is relaxed with density functional theory in a plane-wave PAW code, using RPBE, a GGA functional, with spin. DFT starts from a learned potential's guess (PET-MAD or PET-OMat) where that lies near the starting structure, and from the starting structure too where the guess goes far. A few collinear magnetic orders are tried wherever a moment survives, and the relaxation keeps the starting symmetry unless such an order lowers it. All this is at 0 K, for perfectly ordered crystals, without zero-point energy, spin–orbit coupling, a Hubbard U or long-range dispersion forces."}, "values": {"volume_Å3_per_atom": 12.24, "density_g_per_cm3": 4.78, "formation_energy_eV_per_atom": -0.506, "band_gap_eV": 0.0, "magnetic_order": "none"}, "structure": {"cell": {"a": 2.924, "c": 13.225}, "sites": [["V", "4f", "1/3", "2/3", 0.5849], ["Al", "2c", "1/3", "2/3", 0.25], ["C", "2a", 0, 0, 0]], "relaxed_in": "RPBE", "starting_structure": "a calculated one from the Materials Project", "before_relaxation": {"space_group": "P6_3/mmc", "cell": {"a": 2.888, "c": 13.105}, "sites": [["V", "4f", "1/3", "2/3", 0.5864], ["Al", "2c", "1/3", "2/3", 0.25], ["C", "2a", 0, 0, 0]]}}, "notes_on_the_results": {"notes": ["Relaxed V₂AlC: space group P6_3/mmc, 8 atoms in the primitive cell, 12.24 Å³ per atom, 4.78 g/cm³", "Neighbours: V has 3 C at 2.03 Å, 3 Al at 2.76 Å and 9 V (3 at 2.81 and 6 at 2.92 Å). Al has 6 V at 2.76 Å and 6 Al at 2.92 Å [anticuboctahedron]. C has 6 V at 2.03 Å [CV₆ octahedron].", "Formation energy: −0.506 eV per atom, from bcc V (space group Im-3m), fcc Al (space group Fm-3m) and graphite (space group P6_3/mmc).", "Magnetism: no moments. No lower state came from starting with parallel or opposed spins.", "Band gap (RPBE): none, so it is a metal. The density of states at the Fermi level, averaged over about 0.1 eV, is 0.62 per eV per atom."]}, "run_times": {"this_calculation": ["RPBE single point, 11 runs: from 6 s (8 atoms, 128 k-points, spin-polarised) to 17 s (16 atoms, 216 k-points, spin-polarised, light settings) on 4 vCPUs (Intel Xeon), summing to 1.8 min.", "RPBE relaxation (8 atoms, 507 k-points, 7 steps): 11 s on 4 vCPUs (Intel Xeon).", "RPBE single point with band energies (8 atoms, 507 k-points, bands at 174 k-points): 11 s on 4 vCPUs (Intel Xeon).", "Together these used 8.5 vCPU-minutes."]}}